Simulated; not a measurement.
{"formula": "CdSe", "space_group": "P6_3mc", "property": "a dopant's or impurity's charge states, levels and formation energy", "of": {"defect": "La on Cd's site"}, "series": ["Guests on Cd's site in CdSe (P6_3mc)", "La on Cd's site in different crystals"], "results": {"r²SCAN+rVV10": {"method": {"name": "r²SCAN+rVV10 supercell at one k-point, searched from several starting structures in PBEsol, corrected for its size, and set against HSE06's band edges, with the energies of the states that are stable or nearly so from a larger supercell of 96 atoms at four k-points", "program": "VASP 6.6.1 for the supercells and the alignment of the band edges, and our DFT code for the host's permittivities, gap in HSE06 and competing phases, with our own scripts for the search, the relaxations and the size correction", "known_error": "As it's run here, 16 levels of single donors were 0.12 eV from measured ones on average, or 39% of their mean depth. It gave no value for 4 more, which may be the harder ones. The tests of the method as it's run here weren't blind: the calculation, and our rules for which values count, were refined after results on those cases had been seen, though nothing was fitted to them. With earlier builds and no larger supercell, a blind test missed our pass mark on 20 donors, whose depths were 0.15 eV from measured ones on average (75% of the mean depth). Formation energies were checked only for 8 interstitial 3d metals in Si, and were 0.43 eV (16%) from measured ones on average, and mostly too low.", "formation_energies": "They are VASP's, all raised by 0.01 eV, which is our DFT code's difference from it on single points at a charge of +1, each with its own elements. That is because VASP's PAW files here are lighter."}, "values": {"host_band_gap_in_HSE06_eV": 1.58, "stable_charges": [1, 0], "further_charges_may_be_stable": true, "transition_levels": [{"charges": "+1/0", "rests_on": "a hydrogen-like model with r²SCAN's band mass", "above_valence_band_eV": 1.57, "below_conduction_band_eV": 0.02, "kind": "shallow donor"}], "formation_energy_with_fermi_level_at_valence_band_top_eV": {"+1": -0.16, "0": 1.41}, "formation_energy_with_fermi_level_in_mid_gap_eV": 0.63, "growth_for_these_energies": {"favours_the_defect": "most", "chemical_potentials_from_elements_at_0_K_eV": {"La": -3.69, "Cd": 0.0}, "in_equilibrium_with": ["elemental Cd", "solid La₂Se₃ (structure by analogy)"]}}, "bader_charges": {"method": "Bader's partition of r²SCAN+rVV10's density in our DFT code, on VASP's structures and spins, in units of e. They are usually much smaller than formal charges.", "by_the_cell's_charge": {"+1": {"guest": 1.86, "atom_that_it_replaces": 0.82, "nearest_neighbours": [{"element": "Se", "count": 4, "mean_charge": -0.95, "in_the_perfect_crystal": -0.82}]}}}, "second_code": {"method": "Our DFT code repeated the stable states in r²SCAN+rVV10 as single points on VASP's structures and spins, with its own PAW files and its own energies of the elements. It then searched each for a lower electronic state, with the spin free and the atoms held. The structures, the band edges, any change in a larger supercell and any hydrogen-like estimate are taken from the first calculation, so those aren't checked.", "formation_energy_from_the_elements_in_mid_gap": {"VASP_eV": -3.07, "dft_eV": -3.06, "difference_as_percent": 0.4}, "search_by_charge": {"+1": "It found no state more than 0.05 eV lower."}}}, "HSE06": {"method": {"name": "HSE06 supercell at one k-point, with the atoms relaxed from where r²SCAN+rVV10 left them after a search in PBEsol, and corrected for its size, with r²SCAN+rVV10's changes of energy in a larger supercell of 96 atoms at four k-points", "program": "Our DFT code, after the semilocal runs in VASP 6.6.1, with our own scripts for the search, the relaxations and the size correction", "known_error": "As it's run here, 19 levels of single donors were 0.10 eV from measured ones on average, or 32% of their mean depth. It gave no value for 1 more, which may be the harder ones. The tests of the method as it's run here weren't blind: the calculation, and our rules for which values count, were refined after results on those cases had been seen, though nothing was fitted to them. With an earlier build of VASP, no larger supercell and the atoms held, a blind test missed our pass mark on 20 donors, whose depths were 0.13 eV from measured ones on average (59% of the mean depth)."}, "values": {"host_band_gap_eV": 1.58, "stable_charges": [1, 0], "further_charges_may_be_stable": true, "transition_levels": [{"charges": "+1/0", "rests_on": "a hydrogen-like model with r²SCAN's band mass", "above_valence_band_eV": 1.57, "below_conduction_band_eV": 0.02, "kind": "shallow donor"}]}}, "DD-RSH-CAM": {"method": {"name": "DD-RSH-CAM supercell at one k-point, with the atoms relaxed from where r²SCAN+rVV10 left them after a search in PBEsol, and corrected for its size, with r²SCAN+rVV10's changes of energy in a larger supercell of 96 atoms at four k-points", "program": "Our DFT code, after the semilocal runs in VASP 6.6.1, with our own scripts for the search, the relaxations and the size correction", "known_error": "As it's run here, 20 levels of single donors were 0.15 eV from measured ones on average, or 50% of their mean depth, and mostly too deep. The tests of the method as it's run here weren't blind: the calculation, and our rules for which values count, were refined after results on those cases had been seen, though nothing was fitted to them. With an earlier build of VASP, no larger supercell and the atoms held, a blind test missed our pass mark on 17 donors, whose depths were 0.19 eV from measured ones on average (79% of the mean depth)."}, "values": {"host_band_gap_eV": 2.1, "stable_charges": [1, 0], "further_charges_may_be_stable": true, "transition_levels": [{"charges": "+1/0", "rests_on": "a hydrogen-like model with r²SCAN's band mass", "above_valence_band_eV": 2.09, "below_conduction_band_eV": 0.02, "kind": "shallow donor"}]}}}, "agreement": "The functionals r²SCAN+rVV10, HSE06 and DD-RSH-CAM agree that this defect can turn positive (a donor level), and that it is stable at a charge of +1 and 0. A level counts here however deep it is, and needn't dope the crystal. Further charges may be stable in each. The one level that can be compared is (+1/0): r²SCAN+rVV10, HSE06 and DD-RSH-CAM make it shallow by the same hydrogen-like model, and differ by 1% of the gap. These results aren't independent: the hybrids start from r²SCAN+rVV10's structures and spins, or from each other's, and try no other charge, and r²SCAN+rVV10 takes HSE06's band edges.", "formation_energy_from_the_elements_in_mid_gap": {"about": "The guest comes from its element at 0 K, and any atom that it replaces returns to its own, so no compound limits their chemical potentials. The Fermi level is in the middle of HSE06's gap, and each method has its own lowest charge there. The elements have r²SCAN's structures and magnetic orders in each method, but for weak moments and moves worth under 0.05 eV, and any change that r²SCAN found in a larger supercell is added in each. Unless it's noted otherwise, the r²SCAN and rev-vdW-DF2 values are VASP's, shifted by our DFT code's difference from it on single points in r²SCAN. The HSE06 value comes from the same code and supercells as its levels, with no dispersion forces. The rev-vdW-DF2 value comes from single points in VASP on r²SCAN's structures and spins, at each charge within 0.5 eV of the lowest in r²SCAN. HSE06's and rev-vdW-DF2's formation energies haven't been checked against measurements. HSE06's value rests on elemental La, and a hybrid is poorly suited to a metal with partly filled d bands.", "r²SCAN+rVV10": {"program": "VASP, shifted towards our DFT code", "charge": 1, "energy_eV": -3.06}, "HSE06": {"program": "our DFT code", "charge": 1, "energy_eV": -2.96, "by_charge_with_fermi_level_at_valence_band_top_eV": {"+1": -3.75}}, "rev-vdW-DF2": {"program": "VASP, shifted towards our DFT code", "charge": 1, "energy_eV": -2.7}, "agreement": {"on_the_sign": "they agree", "spread_eV": 0.36, "spread_as_percent_of_the_mean_size": 12}}, "explaining_quantities": {"about": "These are for the first supercell, and the charges that came out stable, except those whose energy is only an estimate. Each functional relaxes from the last one's structure, and stops once it's predicted to gain under 8 meV more (16 in r²SCAN, after its first step), so distances may be a few hundredths of an Å off its own minimum, or still the last one's. One k-point can split bonds that should be equal, by as much as 6% for a soft centre in a narrow gap, and so a splitting of that size doesn't show a real distortion. A guest's move off its site may be false too. Orbitals are Kohn–Sham ones at the supercell's one k-point, which misses the band edges, and count from that functional's own valence-band top with no correction for the cell's charge, so they aren't transition levels. The nearest atoms needn't all be bonded.", "host_band_edges_on_r²SCAN+rVV10's_structure_with_the_mean_potentials_aligned": {"r²SCAN+rVV10": {"valence_band_top_eV": 0.0, "conduction_band_bottom_eV": 1.07}, "HSE06": {"valence_band_top_eV": -0.29, "conduction_band_bottom_eV": 1.3}}, "host_static_permittivity_in_r²SCAN_principal_values": [9.4, 9.4, 9.9], "r²SCAN+rVV10": {"moments_and_shares": "within VASP's atomic spheres", "nearest_atoms_of_the_replaced_atom_Å": {"Se": [2.64, 2.64, 2.64, 2.65]}, "by_charge": {"+1": {"nearest_atoms_Å": {"Se": [2.84, 2.85, 2.85, 2.95]}, "guest_off_its_site_Å": 0.48, "largest_move_of_a_host_atom_Å": 0.4, "the_cell's_moment_μB": 0, "highest_filled_orbital": {"eV": -0.24, "percent_on_the_guest": 1}, "lowest_empty_orbital": {"eV": 2.09, "percent_on_the_guest": 4}}}}, "HSE06": {"moments_and_shares": "Hirshfeld's and Voronoi's, in our DFT code", "nearest_atoms_of_the_replaced_atom_Å": {"Se": [2.64, 2.64, 2.64, 2.65]}, "by_charge": {"+1": {"nearest_atoms_Å": {"Se": [2.86, 2.86, 2.86, 2.93]}, "guest_off_its_site_Å": 0.46, "largest_move_of_a_host_atom_Å": 0.4, "the_cell's_moment_μB": 0, "highest_filled_orbital": {"eV": -0.26, "percent_on_the_guest": 1}, "lowest_empty_orbital": {"eV": 2.63, "percent_on_the_guest": 3}}}}, "DD-RSH-CAM": {"moments_and_shares": "Hirshfeld's and Voronoi's, in our DFT code", "nearest_atoms_of_the_replaced_atom_Å": {"Se": [2.64, 2.64, 2.64, 2.65]}, "by_charge": {"+1": {"nearest_atoms_Å": {"Se": [2.85, 2.85, 2.85, 2.91]}, "guest_off_its_site_Å": 0.46, "largest_move_of_a_host_atom_Å": 0.39, "the_cell's_moment_μB": 0, "highest_filled_orbital": {"eV": -0.27, "percent_on_the_guest": 1}, "lowest_empty_orbital": {"eV": 3.15, "percent_on_the_guest": 2}}}}}, "structure": {"host": {"relaxed_in": "r²SCAN+rVV10", "relaxed_by": "our DFT code", "cell": {"a": 4.316, "c": 7.043}, "sites": [["Cd", "2b", "1/3", "2/3", 0], ["Se", "2b", "1/3", "2/3", 0.3757]], "starting_structure": "a measured one from the Crystallography Open Database"}, "defect_in_r²SCAN+rVV10": {"supercell_vectors_Å": [[8.633, 0.0, -7.043], [-4.316, 7.476, -7.043], [4.316, 7.476, 7.043]], "the_16_nearest_atoms_from_the_guest_by_charge_Å": {"+1": [["Se", 2.46, -1.35, -0.45], ["Se", 0.04, 2.81, -0.44], ["Se", -2.44, -1.4, -0.48], ["Se", 0.06, 0.04, 2.94], ["Se", 0.06, 0.05, -3.65], ["Cd", -2.21, -1.26, -3.13], ["Cd", 2.34, -1.25, -3.11], ["Cd", 0.08, 2.67, -3.1], ["Cd", 2.25, -3.82, 0.49], ["Cd", -4.44, 0.07, 0.47], ["Cd", -2.22, -3.85, 0.52], ["Cd", -2.19, 3.9, 0.51], ["Cd", 2.29, 3.86, 0.47], ["Cd", 4.49, 0.05, 0.54], ["Cd", -2.07, -1.19, 3.96], ["Cd", 0.06, 2.52, 3.93]]}}}, "notes": {"on all the methods": ["Charges from +1 to −1 were calculated, in a supercell of 48 atoms whose images lie 11.1 Å apart. There, at one mean-value k-point, away from Γ, VASP relaxed 15 defect structures with PBEsol, and then, with r²SCAN+rVV10, the best at each charge that the defect held. A relaxation stops, often at its first step in the second functional, once it is predicted to gain under 4 meV more in the first or 8 meV in the second (16 after its first step), and that gain is counted. One that runs out of steps may have up to 50 meV left. The size correction (after Kumagai and Oba) uses a static permittivity of 9.4 to 10.0 by axis. Of the structures in PBEsol, 4 began from random distortions, at a charge of +1. Where PBEsol left other forms near the best there, the lowest few were relaxed in r²SCAN+rVV10 too. That stage found no clearly lower state that is counted. Since the first supercell's size can decide between close structures, two more of them, at a charge of +1, were relaxed in r²SCAN+rVV10 in a larger one too. No clearly lower state came of that.", "Only the nearest neighbours are listed, so longer bonds may be left out.", "Every value leaves out spin–orbit coupling, which in r²SCAN+rVV10 narrows the host's gap by 0.12 eV (11%).", "The host was relaxed with its symmetry kept. On a coarser k-mesh that both codes took, VASP's gap with the supercell's PAW files differs from our DFT code's in HSE06 by −0.005 eV (−0.3%), and in DD-RSH-CAM by +0.011 eV (+0.5%).", "DD-RSH-CAM's share of exact exchange comes from the electronic permittivity in r²SCAN, and wasn't made self-consistent. Fitted to the screening in the random-phase approximation on r²SCAN's bands, its inverse range is 1.19 Å⁻¹.", "The search can still miss a lower structure. In 91 settled defects of a random sample, twelve further random starting structures at each charge that they held lowered the least energy at some Fermi level by over 0.1 eV in 11, in r²SCAN's first supercell. The median of those falls was 0.4 eV (17% of the gap), and the largest 1.9 eV. Counting unstable charges too, 27 of 424 states fell by over 0.1 eV. This record's values include no such further random structures.", "To scale any error here, 0.1 eV is 6.3% of this crystal's gap in HSE06. The tests and other runs of ours that the methods' notes cite mostly used earlier builds of the programs."], "on r²SCAN+rVV10": ["Aligned by the mean electrostatic potential, HSE06's valence-band top lies 0.29 eV below r²SCAN+rVV10's, and its conduction-band bottom 0.22 eV above r²SCAN+rVV10's, whose gap is 1.07 eV with the supercell's settings. Unless it is said below, a deep level stays put while those edges move, so its depth changes by that edge's shift.", "With r²SCAN+rVV10, VASP also relaxed the states that are stable or nearly so in a larger supercell, of 96 atoms whose images lie 14.1 Å apart, and corrected them likewise. That changed their energies by +0.05 eV at +1. In that cell they and the perfect crystal were last relaxed with four k-points in place of one, which by itself changed their energies by up to 0.01 eV. The results include those changes, while the structures are the first cell's. Any other charge takes the change of the nearest one that was repeated. Counting from the valence-band top, the first cell alone gave (+1/0) shallow, about 0.017 eV from the conduction-band bottom by a hydrogen-like model.", "The level (+1/0) is shallow: no deeper state of its electron was found by a search that began in PBEsol, and a hydrogen-like model with a calculated band mass of 0.11 free-electron masses binds it by roughly 0.017 eV.", "At a charge of +1, it has 4 Se at 2.84 to 2.95 Å, where Cd had 4 Se at 2.64 Å, and lies 0.5 Å off the site.", "Where La has a partly filled d or f shell, its levels are less sure, since r²SCAN misplaces such a shell. At a charge of −1 the extra electrons spread widely from each of the search's usual starting structures that settled in PBEsol, whose conduction band lies too low. So four distorted starting structures were relaxed again at a k-point where that band lies 0.75 eV higher. The lowest structure that kept those electrons localised gave no such state back at the usual k-point, with its atoms held. A DX centre isn't ruled out.", "With the Fermi level less than 0.16 eV above the valence-band top its energy is below zero, so it would form until it had pushed the Fermi level back.", "The chemical potentials rest on energies at 0 K in r²SCAN+rVV10, by our DFT code, of the elements, the host and any competing phases, each relaxed within its symmetry and searched for lower magnetic states in small cells. Those phases were picked from lists of known and predicted crystals by earlier calculations and learned potentials' estimates, so one may have been missed. Unmeasured cells that seem to be only the host with a little of the guest weren't counted.", "The potentials depend on a compound of which our lists have no measured structure. If it isn't really so stable, the defect would usually cost less."], "on HSE06": ["Our DFT code then relaxed the perfect cell and two of the defect's structures in HSE06, on the same lattice but without dispersion forces. The perfect cell's atoms hardly moved. The valence-band top and the gap of 1.58 eV are HSE06's by our DFT code for the crystal's own cell, whose atoms were relaxed likewise, but on a k-mesh and with its symmetry kept. That hardly changed the gap.", "At each structure's end our DFT code searched for a lower electronic state, with the net spin free. The atoms were held in that search, so it can miss a state that is lower only once they have moved. For the states that count it found none more than 0.03 eV lower.", "With r²SCAN+rVV10, VASP also relaxed the states that are stable or nearly so in a larger supercell, of 96 atoms whose images lie 14.1 Å apart, and corrected them likewise. That changed their energies by +0.05 eV at +1. In that cell they and the perfect crystal were last relaxed with four k-points in place of one, which by itself changed their energies by up to 0.01 eV. HSE06 wasn't run in that cell, and its energies at those charges are given the same changes. Any other charge takes the change of the nearest one that was repeated.", "As the Fermi level rises through the gap, the defect's charge goes from +1 to 0. (+1/0) is shallow: no deeper state of its electron was found, and a hydrogen-like model with a calculated band mass of 0.11 free-electron masses binds it by roughly 0.017 eV. No negative state was found to be stable in the gap.", "Counting from the valence-band top, the study from r²SCAN+rVV10's energies, in the same gap, has (+1/0) shallow, about 0.017 eV from the conduction-band bottom by a hydrogen-like model.", "At a charge of +1, it has 4 Se at 2.86 to 2.93 Å, where Cd had 4 Se at 2.64 Å, and lies 0.5 Å off the site.", "In HSE06 some of the charge is in a band at a charge of 0, so that state is left out.", "The defect's own relaxation in HSE06 gained 0.01 eV at +1.", "Where La has a partly filled d or f shell, its levels are less sure, since its starting structures and spins come from semilocal functionals, and a hybrid too can misplace such a shell. At a charge of −1 the extra electrons spread widely from each of the search's usual starting structures that settled in PBEsol, whose conduction band lies too low. So four distorted starting structures were relaxed again at a k-point where that band lies 0.75 eV higher. The lowest structure that kept those electrons localised gave no such state back at the usual k-point, with its atoms held. A DX centre isn't ruled out.", "These further numbers aren't settled. A state at a charge of 0 isn't counted, since some of the charge is in a band. If it is counted, then by HSE06's own states, at +1 and 0, (+1/0) lies 0.80 eV inside the conduction band. The energy of so spread an electron depends on the cell. At its one k-point, the perfect crystal's lowest empty level lies 1.09 eV above the conduction-band bottom, and the electron gains up to 0.10 eV by exchange with itself.", "A shallow level's depth isn't the hybrid's own, since the model takes the mass and permittivity that the study in r²SCAN used."], "on DD-RSH-CAM": ["Our DFT code then relaxed the perfect cell and two of the defect's structures in DD-RSH-CAM, on the same lattice but without dispersion forces. The perfect cell's atoms hardly moved. The valence-band top and the gap of 2.10 eV are DD-RSH-CAM's by our DFT code for the crystal's own cell, whose atoms were relaxed likewise, but on a k-mesh and with its symmetry kept. That hardly changed the gap. DD-RSH-CAM's share of exact exchange falls from 100% at short range to 16% at long range, which is the inverse of the crystal's electronic permittivity, and is half way between at 0.4 Å.", "At each structure's end our DFT code searched for a lower electronic state, with the net spin free. The atoms were held in that search, so it can miss a state that is lower only once they have moved. For the states that count it found none more than 0.03 eV lower.", "With r²SCAN+rVV10, VASP also relaxed the states that are stable or nearly so in a larger supercell, of 96 atoms whose images lie 14.1 Å apart, and corrected them likewise. That changed their energies by +0.05 eV at +1. In that cell they and the perfect crystal were last relaxed with four k-points in place of one, which by itself changed their energies by up to 0.01 eV. DD-RSH-CAM wasn't run in that cell, and its energies at those charges are given the same changes. Any other charge takes the change of the nearest one that was repeated.", "As the Fermi level rises through the gap, the defect's charge goes from +1 to 0. (+1/0) is shallow: no deeper state of its electron was found, and a hydrogen-like model with a calculated band mass of 0.11 free-electron masses binds it by roughly 0.017 eV. No negative state was found to be stable in the gap.", "Counting from the valence-band top, the study from r²SCAN+rVV10's energies, in HSE06's gap of 1.6 eV, has (+1/0) shallow, about 0.017 eV from the conduction-band bottom by a hydrogen-like model.", "At a charge of +1, it has 4 Se at 2.85 to 2.91 Å, where Cd had 4 Se at 2.64 Å, and lies 0.5 Å off the site.", "In DD-RSH-CAM some of the charge is in a band at a charge of 0, so that state is left out.", "The defect's own relaxation in DD-RSH-CAM gained 0.01 eV at +1.", "Where La has a partly filled d or f shell, its levels are less sure, since its starting structures and spins come from semilocal functionals, and a hybrid too can misplace such a shell. At a charge of −1 the extra electrons spread widely from each of the search's usual starting structures that settled in PBEsol, whose conduction band lies too low. So four distorted starting structures were relaxed again at a k-point where that band lies 0.75 eV higher. The lowest structure that kept those electrons localised gave no such state back at the usual k-point, with its atoms held. A DX centre isn't ruled out.", "These further numbers aren't settled. A state at a charge of 0 isn't counted, since some of the charge is in a band. If it is counted, then by DD-RSH-CAM's own states, at +1 and 0, (+1/0) lies 0.64 eV inside the conduction band. The energy of so spread an electron depends on the cell. At its one k-point, the perfect crystal's lowest empty level lies 1.10 eV above the conduction-band bottom, and the electron gains up to 0.26 eV by exchange with itself.", "A shallow level's depth isn't the hybrid's own, since the model takes the mass and permittivity that the study in r²SCAN used."]}, "run_times": ["HSE06 single point, with a search for lower states, in our DFT code (48 atoms): 189 s on 8 vCPUs (AMD EPYC).", "HSE06 relaxation, with a search for lower states, in our DFT code, 3 runs (48 atoms): 92 to 539 s each on 8 vCPUs (AMD EPYC, Intel Xeon).", "HSE06 band edges of the host in our DFT code (4 atoms): 6 s on 16 vCPUs (AMD EPYC).", "HSE06 relaxation of the host's own cell in our DFT code (4 atoms): 55 s on 8 vCPUs (Intel Xeon).", "DD-RSH-CAM single point, with a search for lower states, in our DFT code (48 atoms): 236 s on 8 vCPUs (AMD EPYC).", "DD-RSH-CAM relaxation, with a search for lower states, in our DFT code, 3 runs (48 atoms): 107 to 715 s each on 8 vCPUs (AMD EPYC, Intel Xeon).", "DD-RSH-CAM band edges of the host in our DFT code (4 atoms): 9 s on 16 vCPUs (AMD EPYC).", "DD-RSH-CAM relaxation of the host's own cell in our DFT code (4 atoms): 51 s on 8 vCPUs (Intel Xeon).", "HSE06 single point of a reference in our DFT code, 2 runs (2 to 4 atoms): 17 to 62 s each on 8 vCPUs (AMD EPYC).", "r²SCAN+rVV10 single point, with a search for lower states, in our DFT code, 2 runs (48 atoms): 43 to 183 s each on 8 vCPUs (AMD EPYC, Intel Xeon).", "r²SCAN+rVV10 single point of a reference in our DFT code, 2 runs (2 to 4 atoms): 4 to 6 s each on 8 vCPUs (AMD EPYC)."]}